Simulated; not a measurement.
{"material": "amorphous SiO₂/largely crystalline HfO₂ with an oxide layer of 50% Sn and 50% W, at 10.9×10¹⁴ cations/cm²", "family": "thinner and thicker dipole layers between amorphous silica and largely crystalline hafnia", "design": {"dopant": "W", "codopant": "Sn", "share": 50, "cations": 12}, "added_cations_1e14_per_cm2": {"Sn": 5.44, "W": 5.44}, "method": "Learned potentials made this structure. NEP89 quenched the two films, and PET-MAD relaxed them, and then, with every mass set to 25 u, melted the middle of the stack at 5000 K, held it at 3200 K for 4.5 ps, cooled it to 1400 K in 9 ps and then to 100 K, and relaxed it. r²SCAN at 500 eV (PAW, Γ point, dipole correction) then relaxed it for up to 12 steps, towards 0.12 eV/Å. Atoms tagged 0 stayed where the potentials put them, and those tagged 2 moved as one body. The undoped stacks' and crystalline oxides' values were calculated beforehand in the DFT code, with the same PAW files. A threshold shift is the vacuum step of a blank, which is the same stack with a layer of HfO₂, less this stack's. The blank's layer has as many cations as this one. What HSE06 adds to the blank is taken from a blank with eight. No cell was tested for whether bonds still join the silica to the hafnia.", "check_against_measurements": "At this dose the method failed its check. With La, Al and Y, mean shifts from the blank were 0.37 V off, where predicting no shift gives 0.29, though the three came out in the measured order. From the stack with no layer, which wasn't the check's zero, they were 0.20 V off. The measured values were interpolated or scaled from other doses, and the other elements and quantities are unchecked at this one. No measured shift was compared for Sn. No measured shift was compared for W.", "limits": "There is no silicon channel, gate metal or fixed charge, and the layer was put at the interface by hand. The potentials have no explicit long-range electrostatics. PET-MAD's energies favour large dipoles more than r²SCAN's do, so it probably exaggerates differences between layers. The slab's free faces can set its gap. The melt's height is fixed by an assumed volume for each oxide, which the added thickness mostly repeats.", "note": "This is one small glass. Its step scatters from glass to glass by 0.6 to 1.2 V, depending on the layer, so only the mean of many is a prediction. A state's shares are as the DFT code divides it among the atoms, and another division would give other shares.", "zero_of_the_shifts": "The blank only adds HfO₂ to HfO₂, which should shift nothing, yet its vacuum step lies 0.41 ± 0.05 V from that of the stack with no layer, for an unknown cause. So the zero of these shifts is unsure by about that much, and those from the blank were mostly more negative than the measured ones.", "threshold_shift_of_all_cells_V": {"mean": -0.424, "standard_error": 0.084, "cells": 115, "mean_from_the_stack_with_no_layer": -0.031}, "r2SCAN": {"vacuum_step_hafnia_less_silica_eV": -2.644, "slab_gap_eV": 1.81, "highest_filled_state_shares": {"O": 0.96, "Si": 0.03, "Hf": 0.0, "W": 0.0, "Sn": 0.01}, "lowest_empty_state_shares": {"O": 0.49, "Si": 0.0, "Hf": 0.02, "W": 0.16, "Sn": 0.33}, "threshold_shift_V": 1.291, "largest_force_left_eV_per_angstrom": 0.606, "dopants": {"Sn": {"effective_coordination_number": 4.86, "oxygen_bond_angstrom": 2.02, "share_of_its_oxygens_on_Si": 0.44, "share_of_its_oxygens_on_Hf": 0.26}, "W": {"effective_coordination_number": 4.68, "oxygen_bond_angstrom": 1.841, "share_of_its_oxygens_on_Si": 0.03, "share_of_its_oxygens_on_Hf": 0.62}}, "Si_O_Si_bridges": 42, "oxygens_on_one_Si": 12, "O_O_bonds": 0}, "structure_from_the_learned_potentials": {"cell_angstrom": [10.5, 10.5, 32.0], "elements": "O O O O Si Si O Si Si Si Si O O Si O O O O Si O O O Si O O O Si Si O Si Si Si Si O O O O Si O O O Si O Si O O O O Si O O O O O O Si Si O Si O O O O O Si O O O O Si O O Hf O O O O O O O O O O O O O O Hf O Hf O Hf O O Hf O O O O O Hf Hf O Hf O O O O O Hf O Hf Hf Hf O Hf O Hf O Hf O O O O O O Hf Hf Hf O Hf O O O Hf Hf Hf O O O O Hf Hf O O O O W O W O O O O O O O O Sn O Sn O O O O O W O O W O Sn Sn O Sn O Sn O O W O O W O O O", "tags": "111001101011111101001001001001000101011101111011100000110100111010100101112111121122211222112212121121212222222112221212121211122212112121121112111111111111111111111111111111111111111111", "positions_angstrom": [[1.716, 2.883, 10.014], [0.437, 7.611, 11.732], [3.269, 0.005, 15.252], [1.158, 9.436, 7.44], [10.282, 9.322, 8.247], [6.972, 6.787, 14.032], [4.257, 3.172, 14.498], [3.871, 9.848, 6.755], [1.839, 1.891, 11.286], [7.702, 5.45, 6.706], [3.828, 0.224, 9.685], [5.526, 6.12, 13.584], [1.245, 5.144, 11.365], [8.085, 6.71, 11.3], [3.465, 7.774, 13.58], [9.229, 5.605, 11.532], [6.388, 6.367, 6.507], [6.54, 1.468, 11.295], [8.786, 3.986, 9.099], [4.925, 8.612, 6.585], [10.262, 4.55, 9.288], [4.45, 1.598, 9.076], [5.206, 7.167, 7.268], [8.651, 7.961, 10.47], [5.641, 7.363, 8.833], [8.546, 9.056, 5.667], [4.053, 6.405, 12.884], [4.771, 2.083, 7.563], [7.656, 3.997, 5.972], [1.225, 4.396, 9.924], [1.164, 9.407, 5.829], [3.706, 4.853, 8.163], [9.131, 0.048, 6.07], [4.817, 4.94, 9.353], [3.899, 6.18, 7.227], [8.049, 3.412, 10.412], [9.299, 10.493, 7.699], [7.376, 2.782, 11.76], [6.604, 9.775, 12.842], [3.15, 5.147, 13.311], [9.624, 7.906, 7.786], [9.955, 8.747, 11.09], [1.123, 8.753, 15.27], [6.967, 9.612, 14.425], [4.891, 10.068, 10.746], [0.422, 7.996, 5.421], [2.561, 0.601, 10.608], [6.777, 6.042, 10.715], [5.351, 6.299, 10.058], [3.931, 3.467, 7.331], [6.352, 2.299, 7.431], [4.395, 0.877, 6.52], [0.125, 0.099, 5.363], [2.744, 9.601, 5.57], [0.352, 1.67, 11.775], [2.837, 3.584, 13.775], [9.46, 7.758, 6.151], [9.467, 9.769, 12.182], [7.792, 2.586, 6.777], [8.871, 6.288, 5.93], [6.42, 3.866, 12.505], [8.404, 2.331, 12.922], [7.796, 7.282, 12.775], [8.246, 1.367, 5.788], [5.646, 0.312, 12.013], [8.867, 2.793, 7.988], [2.668, 2.69, 12.44], [2.251, 5.004, 8.862], [7.91, 5.144, 8.312], [0.164, 6.056, 12.174], [3.472, 9.816, 8.343], [0.125, 9.444, 9.797], [10.015, 0.759, 22.558], [6.734, 7.036, 17.302], [1.457, 9.475, 26.634], [3.392, 7.421, 20.857], [3.217, 9.538, 22.983], [0.623, 5.847, 22.919], [5.59, 5.998, 22.769], [6.7, 5.977, 26.637], [0.51, 2.416, 22.786], [1.782, 10.037, 12.934], [1.772, 7.725, 24.817], [9.515, 9.48, 26.584], [9.511, 5.984, 26.592], [9.694, 3.828, 15.814], [0.447, 9.534, 22.747], [5.552, 0.728, 26.205], [4.302, 4.235, 24.624], [8.144, 5.981, 25.115], [6.092, 7.754, 21.09], [4.466, 7.787, 22.492], [4.302, 0.728, 24.619], [7.028, 4.23, 24.821], [7.252, 5.998, 21.458], [7.027, 0.729, 24.821], [3.055, 6.071, 22.965], [4.258, 5.987, 26.582], [7.837, 8.996, 19.666], [10.03, 2.819, 18.227], [5.556, 4.229, 26.209], [4.145, 0.832, 22.424], [7.026, 7.729, 24.823], [4.602, 4.169, 22.451], [1.775, 0.728, 24.817], [9.554, 0.729, 24.631], [9.514, 2.479, 26.586], [6.701, 9.479, 26.637], [1.772, 4.231, 24.811], [2.89, 9.477, 25.101], [4.259, 9.48, 26.574], [7.262, 2.519, 21.218], [9.894, 9.728, 16.03], [0.309, 0.727, 26.212], [9.553, 4.231, 24.632], [5.552, 7.728, 26.209], [6.896, 0.531, 20.81], [0.31, 4.228, 26.212], [8.453, 5.681, 23.025], [0.307, 7.726, 26.215], [8.491, 7.799, 21.73], [1.456, 5.974, 26.635], [8.728, 4.123, 20.909], [1.457, 2.481, 26.628], [5.616, 2.259, 22.435], [3.207, 2.491, 23.005], [8.806, 4.283, 18.855], [2.892, 5.979, 25.104], [8.142, 9.479, 25.113], [4.259, 2.48, 26.573], [9.995, 4.098, 22.553], [6.701, 2.479, 26.633], [4.66, 0.868, 13.147], [9.663, 0.772, 20.592], [8.144, 2.479, 25.111], [10.258, 7.722, 22.594], [2.891, 2.48, 25.099], [8.427, 2.432, 22.895], [8.236, 9.91, 22.877], [9.554, 7.726, 24.631], [7.963, 6.223, 19.549], [8.51, 7.704, 18.164], [9.159, 0.979, 18.724], [4.301, 7.727, 24.621], [0.206, 0.648, 17.316], [9.252, 7.675, 16.06], [1.293, 6.146, 16.34], [5.791, 5.525, 17.574], [3.824, 1.441, 20.188], [1.294, 6.936, 17.949], [7.762, 2.375, 19.21], [7.67, 5.516, 14.783], [9.704, 5.837, 17.796], [7.179, 4.387, 17.698], [8.514, 10.13, 14.583], [6.545, 2.46, 15.465], [8.556, 9.844, 17.512], [2.714, 8.004, 17.8], [9.858, 5.765, 15.58], [4.725, 3.749, 18.442], [9.713, 0.922, 13.158], [4.712, 6.272, 18.8], [4.322, 6.667, 11.296], [6.039, 10.284, 15.522], [4.479, 1.27, 17.283], [6.74, 8.076, 14.898], [3.76, 2.287, 18.539], [0.103, 0.978, 14.922], [0.052, 8.217, 18.356], [2.497, 9.246, 14.256], [5.575, 9.641, 22.388], [4.328, 8.305, 19.164], [0.581, 2.5, 16.362], [2.182, 2.664, 17.786], [6.175, 4.061, 14.463], [0.873, 7.316, 20.967], [4.914, 1.307, 15.148], [5.084, 5.212, 15.982], [0.823, 4.438, 20.978], [1.939, 5.816, 21.337], [3.382, 4.619, 20.976], [1.736, 3.326, 14.894], [7.231, 9.334, 21.382], [6.191, 4.247, 21.064], [1.848, 5.806, 19.19], [0.147, 5.928, 13.759]]}, "structure_after_r2SCAN": {"cell_angstrom": [10.5, 10.5, 32.0], "elements": "O O O O Si Si O Si Si Si Si O O Si O O O O Si O O O Si O O O Si Si O Si Si Si Si O O O O Si O O O Si O Si O O O O Si O O O O O O Si Si O Si O O O O O Si O O O O Si O O Hf O O O O O O O O O O O O O O Hf O Hf O Hf O O Hf O O O O O Hf Hf O Hf O O O O O Hf O Hf Hf Hf O Hf O Hf O Hf O O O O O O Hf Hf Hf O Hf O O O Hf Hf Hf O O O O Hf Hf O O O O W O W O O O O O O O O Sn O Sn O O O O O W O O W O Sn Sn O Sn O Sn O O W O O W O O O", "tags": "111001101011111101001001001001000101011101111011100000110100111010100101112111121122211222112212121121212222222112221212121211122212112121121112111111111111111111111111111111111111111111", "positions_angstrom": [[1.718, 2.836, 10.003], [0.459, 7.573, 11.666], [3.254, 0.062, 15.117], [1.158, 9.436, 7.44], [10.282, 9.322, 8.247], [7.036, 6.677, 14.004], [4.325, 3.097, 14.495], [3.871, 9.848, 6.755], [1.888, 1.85, 11.267], [7.702, 5.45, 6.706], [3.866, 0.202, 9.667], [5.594, 6.002, 13.582], [1.286, 5.085, 11.348], [8.107, 6.67, 11.275], [3.556, 7.708, 13.64], [9.25, 5.565, 11.524], [6.388, 6.367, 6.507], [6.743, 1.287, 11.265], [8.786, 3.986, 9.099], [4.925, 8.612, 6.585], [10.268, 4.528, 9.297], [4.45, 1.598, 9.076], [5.206, 7.167, 7.268], [8.66, 7.921, 10.447], [5.641, 7.363, 8.833], [8.546, 9.056, 5.667], [4.13, 6.351, 12.882], [4.771, 2.083, 7.563], [7.656, 3.997, 5.972], [1.238, 4.351, 9.895], [1.164, 9.407, 5.829], [3.706, 4.853, 8.163], [9.131, 0.048, 6.07], [4.812, 4.936, 9.361], [3.899, 6.18, 7.227], [8.083, 3.381, 10.411], [9.299, 10.493, 7.699], [7.434, 2.684, 11.71], [6.61, 9.604, 12.823], [3.224, 5.091, 13.29], [9.624, 7.906, 7.786], [9.962, 8.713, 11.053], [1.209, 8.692, 15.311], [7.009, 9.462, 14.397], [4.957, 10.012, 10.683], [0.422, 7.996, 5.421], [2.623, 0.555, 10.637], [6.792, 5.998, 10.717], [5.375, 6.29, 10.044], [3.931, 3.467, 7.331], [6.352, 2.299, 7.431], [4.395, 0.877, 6.52], [0.125, 0.099, 5.363], [2.744, 9.601, 5.57], [0.422, 1.613, 11.814], [2.926, 3.53, 13.732], [9.46, 7.758, 6.151], [9.453, 9.71, 12.169], [7.792, 2.586, 6.777], [8.871, 6.288, 5.93], [6.384, 3.71, 12.416], [8.453, 2.336, 12.935], [7.848, 7.226, 12.768], [8.246, 1.367, 5.788], [5.75, 0.193, 11.944], [8.867, 2.793, 7.988], [2.739, 2.632, 12.418], [2.251, 5.004, 8.862], [7.91, 5.144, 8.312], [0.205, 6.023, 12.098], [3.472, 9.816, 8.343], [0.129, 9.453, 9.799], [9.913, 0.693, 22.433], [6.672, 6.96, 17.496], [1.286, 9.469, 26.513], [3.085, 7.358, 20.785], [3.041, 9.534, 22.835], [0.498, 5.777, 22.777], [5.435, 6.153, 22.5], [6.529, 5.971, 26.516], [0.383, 2.415, 22.555], [1.753, 9.822, 12.883], [1.601, 7.719, 24.696], [9.344, 9.474, 26.464], [9.34, 5.978, 26.471], [9.836, 3.86, 15.913], [0.125, 9.369, 22.709], [5.381, 0.721, 26.085], [4.131, 4.228, 24.503], [7.973, 5.974, 24.994], [5.642, 7.96, 20.48], [4.238, 7.839, 22.409], [4.131, 0.721, 24.498], [6.857, 4.223, 24.7], [7.147, 5.943, 21.332], [6.856, 0.722, 24.7], [2.891, 6.06, 22.832], [4.087, 5.981, 26.461], [7.892, 8.988, 19.628], [10.303, 2.818, 18.254], [5.385, 4.223, 26.088], [4.011, 0.854, 22.313], [6.855, 7.723, 24.703], [4.364, 4.187, 22.339], [1.604, 0.721, 24.696], [9.383, 0.723, 24.51], [9.343, 2.472, 26.465], [6.53, 9.473, 26.516], [1.602, 4.225, 24.691], [2.719, 9.47, 24.98], [4.088, 9.474, 26.453], [7.076, 2.566, 21.102], [9.985, 9.703, 15.998], [0.138, 0.721, 26.091], [9.382, 4.225, 24.511], [5.381, 7.722, 26.089], [6.602, 0.621, 20.491], [0.139, 4.222, 26.092], [8.379, 5.766, 22.905], [0.136, 7.72, 26.094], [7.953, 7.857, 21.86], [1.285, 5.968, 26.514], [8.42, 4.206, 20.957], [1.286, 2.475, 26.507], [5.458, 2.262, 22.35], [3.048, 2.488, 22.866], [9.231, 4.308, 19.027], [2.722, 5.973, 24.983], [7.971, 9.473, 24.992], [4.088, 2.474, 26.452], [9.823, 4.038, 22.464], [6.53, 2.472, 26.512], [4.778, 0.833, 13.048], [9.78, 0.588, 20.456], [7.973, 2.472, 24.991], [9.895, 7.595, 22.455], [2.72, 2.474, 24.978], [8.285, 2.424, 22.753], [8.028, 10.173, 22.547], [9.384, 7.72, 24.51], [8.094, 6.288, 19.58], [8.578, 7.695, 18.108], [9.301, 1.0, 18.646], [4.13, 7.721, 24.5], [0.335, 0.649, 17.247], [9.234, 7.556, 16.044], [1.378, 6.134, 16.239], [6.071, 5.23, 17.582], [3.784, 1.322, 20.116], [1.313, 6.959, 17.802], [8.018, 2.436, 19.24], [7.783, 5.394, 14.702], [9.992, 5.97, 17.959], [7.652, 4.432, 17.672], [8.547, 10.006, 14.578], [6.632, 2.319, 15.399], [8.642, 9.833, 17.483], [2.937, 8.006, 17.755], [9.902, 5.734, 15.44], [5.182, 3.388, 18.338], [9.715, 0.866, 13.115], [4.77, 5.702, 18.832], [4.373, 6.67, 11.313], [6.036, 10.134, 15.457], [4.539, 0.966, 17.265], [6.8, 7.932, 14.922], [3.943, 2.113, 18.442], [0.1, 0.954, 14.887], [0.209, 8.379, 18.075], [2.551, 9.182, 14.23], [5.46, 9.555, 22.292], [4.229, 7.531, 19.171], [0.717, 2.471, 16.296], [2.437, 2.652, 17.672], [6.29, 3.906, 14.356], [0.545, 7.29, 20.812], [4.996, 1.197, 15.023], [5.381, 4.986, 15.993], [0.333, 4.626, 20.582], [1.674, 5.823, 21.198], [3.005, 4.5, 20.916], [1.804, 3.307, 14.852], [7.023, 9.49, 21.156], [5.938, 4.25, 20.977], [1.935, 5.896, 19.088], [0.254, 5.916, 13.693]]}, "run_times": ["melt and quench of 2 cells with the learned potential PET-MAD, 64 runs (186 atoms): 2,515 to 9,291 s each on 4 vCPUs (AMD EPYC, Intel Xeon).", "r²SCAN relaxation, 127 runs (186 atoms): 167 to 864 s each on 16 vCPUs (AMD EPYC, Intel Xeon).", "HSE06 single point, 4 runs (186 atoms): 613 to 890 s each on 16 vCPUs (AMD EPYC)."]}